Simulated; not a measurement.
{"formula": "Rb2PbF6", "space_group": "P-3m1", "property": "band gap under pressure", "method": {"name": "r²SCAN, from cells of slightly less and more volume with the shape and atoms relaxed, at 0 K", "program": "dft", "known_error": "In our tests of r²SCAN on nine mostly stiff crystals without moments, the gap's dE/d ln V was on average 1.0 eV from the measured one and its dE/dP 7 meV per GPa, though a soft crystal's error per GPa can be many times that."}, "notes": ["The slopes leave out spin–orbit coupling, which can change them.", "The remaining notes are on the crystal's structure and ground state.", "The gap of a halide in r²SCAN is typically 25 to 35% too narrow, by our tests."], "caution": "Some of these results are doubtful; see the notes after them.", "values": {"gap_slope_with_pressure_meV_per_GPa": 11.8, "gap_slope_with_log_volume_eV": -0.33, "least_direct_gap_slope_with_log_volume_eV": -0.6, "hydrostatic_bulk_modulus_GPa": 27.6}, "structure": {"cell": {"a": 6.173, "c": 4.767}, "sites": [["Rb", "2d", "1/3", "2/3", 0.2922], ["Pb", "1a", 0, 0, 0], ["F", "6i", 0.1641, 0.8359, 0.7667]], "relaxed_in": "r²SCAN", "starting_structure": "a calculated one, made by putting other elements into a structure from the Materials Project or the Crystallography Open Database and relaxing it with the learned potential PET-OMat"}, "ground_state": {"method": "r²SCAN", "program": "dft", "energy_above_hull_meV_per_atom": 0, "band_gap_eV": 4.38, "band_gap_with_spin_orbit_eV": 4.39, "magnetic_order": "none"}, "notes_on_the_results": {"notes": ["With 2% less and more volume (steps of 0.02 in ln V), and the shape and atoms relaxed, the pressure changes by +0.58 and −0.52 GPa, which is a bulk modulus of 27.6 GPa. Each 1% of volume changes a by 0.28% and c by 0.44%.", "The r²SCAN gap changes by +6 meV when squeezed and by −7 meV when stretched, so dE/d ln V is −0.33 eV and dE/dP is 11.8 meV per GPa.", "The least direct gap changes by +12 meV when squeezed and by −12 meV when stretched, so its dE/d ln V is −0.60 eV and its dE/dP is 21.7 meV per GPa.", "A slope of under 1 eV in the volume is within the method's error, so even its sign is unsure.", "The remaining notes are on the crystal's structure and ground state.", "Learned potentials relaxed some other structures of this formula and put them higher, and DFT didn't calculate them, so one may still be lower."]}, "run_times": {"this_property": ["r²SCAN relaxation in a fixed cell, 5 runs (9 atoms, 252 k-points): from 5 s (1 step) to 13 s (4 steps) on 16 vCPUs (Intel Xeon), summing to 41 s.", "r²SCAN single point with band energies, 3 runs (9 atoms, 80 k-points, bands at 50 k-points): 6 to 10 s each on 4 vCPUs (Intel Xeon), summing to 25 s.", "Together these used 13 vCPU-minutes."]}}